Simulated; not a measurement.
{"material": "amorphous Si₇₀P₁₆Mg₁₄ oxide", "nominal_atomic_percent": {"Mg": 4.76, "O": 65.99, "P": 5.44, "Si": 23.81}, "how_its_cells_were_made": "The learned potential PET-MAD-S 1.6 cooled 6 melts of about 100 atoms (starting temperature 3600 to 4400 K) at 79 to 96 K/ps, with its pressure corrected to DFT's, to 45% of their starting temperature, and then to 300 K in a few ps. VASP, in r²SCAN+rVV10 without spin, then relaxed each glass's atoms and volume at 0 K. Springs kept the hot anions from pairing. So fast a quench leaves more disorder than a real glass has, and the composition may really crystallise or unmix.", "cell": "Number 1 of 6. One cell's values scatter about the glass's.", "atoms_in_the_cell": {"Mg": 5, "O": 68, "P": 6, "Si": 24}, "structure": {"method": "A learned potential's quench, last relaxed in r²SCAN+rVV10 by our DFT code.", "cubic_cell_side_angstrom": 11.268, "positions_angstrom": {"Mg": [[5.57, 1.67, 4.71], [5.81, 2.68, 11.21], [4.0, 7.44, 7.32], [4.01, 4.5, 6.35], [4.78, 9.52, 3.73]], "O": [[9.2, 2.06, 9.26], [6.17, 3.88, 1.47], [0.11, 8.02, 1.3], [6.36, 3.73, 9.5], [0.18, 2.96, 2.48], [3.5, 6.22, 5.69], [8.61, 3.83, 2.8], [2.95, 0.97, 8.21], [9.74, 1.07, 2.68], [9.56, 10.12, 9.02], [2.62, 3.33, 8.94], [5.84, 0.98, 1.02], [1.71, 4.77, 1.63], [2.02, 10.95, 5.98], [4.72, 2.66, 7.76], [6.47, 0.18, 5.71], [6.68, 6.9, 6.09], [10.56, 1.93, 0.25], [7.37, 0.31, 8.72], [9.64, 2.84, 4.91], [3.44, 4.92, 10.85], [7.42, 2.53, 7.32], [1.89, 7.32, 3.78], [2.07, 9.67, 0.66], [3.71, 8.76, 5.43], [4.15, 5.38, 2.06], [5.73, 5.33, 4.2], [8.59, 0.2, 11.04], [8.08, 2.7, 0.35], [9.73, 9.87, 2.36], [10.72, 9.42, 6.81], [2.0, 1.33, 3.99], [1.91, 3.91, 4.23], [5.3, 8.04, 8.91], [2.28, 10.21, 3.26], [11.22, 10.87, 4.36], [8.65, 10.77, 4.64], [3.88, 5.47, 8.16], [0.47, 0.25, 8.01], [6.83, 7.08, 10.74], [1.61, 2.23, 6.37], [2.57, 7.09, 0.74], [4.95, 9.91, 1.75], [2.25, 7.88, 8.06], [4.94, 0.42, 3.37], [7.7, 7.62, 8.46], [9.36, 0.58, 7.07], [1.51, 5.77, 9.33], [6.51, 6.75, 2.06], [8.19, 4.9, 5.05], [6.64, 9.35, 4.24], [10.37, 7.77, 3.61], [0.82, 0.46, 1.67], [8.31, 5.29, 0.72], [4.45, 7.47, 3.44], [7.64, 9.42, 6.52], [0.98, 8.08, 10.19], [3.95, 2.78, 5.26], [6.03, 4.52, 6.71], [7.16, 9.39, 10.11], [7.08, 2.76, 4.44], [0.02, 5.44, 3.54], [4.3, 1.86, 10.15], [8.77, 7.77, 1.27], [0.37, 7.06, 5.75], [3.41, 0.58, 1.4], [11.08, 7.22, 8.27], [9.21, 7.29, 6.45]], "P": [[1.22, 7.25, 8.92], [7.27, 10.29, 5.21], [8.43, 3.43, 4.33], [3.69, 2.18, 8.85], [4.91, 0.15, 1.84], [6.64, 8.03, 9.54]], "Si": [[7.74, 3.92, 1.42], [2.4, 2.56, 4.94], [6.71, 5.38, 5.47], [8.17, 10.61, 9.75], [9.11, 1.74, 10.86], [2.96, 5.54, 1.01], [1.46, 8.21, 0.48], [7.76, 7.83, 6.83], [5.27, 6.17, 2.88], [1.71, 0.79, 7.13], [1.55, 11.1, 4.42], [7.62, 6.72, 0.89], [3.3, 7.42, 4.65], [9.82, 10.98, 3.54], [10.02, 8.32, 2.13], [8.34, 1.42, 8.02], [6.24, 3.43, 7.98], [10.68, 7.81, 6.78], [10.98, 1.62, 1.78], [2.17, 10.87, 1.73], [0.95, 4.26, 2.97], [10.35, 10.72, 7.71], [0.36, 6.89, 4.14], [2.95, 4.93, 9.32]]}}, "density": {"method": "The volume that VASP's r²SCAN+rVV10 gave after the learned potential's quench.", "known_error": "It was 4% from the measured density (root mean square) in 45 oxide glasses and dense films.", "g_per_cm3": 2.4}, "thermal_conductivity": {"method": "Calculated by the harmonic theory of Allen and Feldman, in r²SCAN+rVV10 without spin, by our plane-wave PAW DFT code. That relaxed the cell's atoms again at its volume, to 0.003 eV/Å, and found its force constants by perturbation theory, at 500 eV and Γ. They were interpolated to 4×4×4 wavevectors, with the long-ranged forces of the Born charges. A mode's diffusivity sums its couplings to the others by the heat flux, and we gave that sum's delta function a Gaussian's standard deviation of 1.4 meV, which is four spacings of the lower half of the modes. The modes have Bose–Einstein statistics, and the structure is frozen at every temperature. Anharmonicity, the long free paths of sound waves, any electrons' heat and a film's interfaces are left out.", "known_error": "It usually reads low, and it failed its check on films. For about 55 bulk oxide glasses at room temperature, it gave a median 0.8 of the measured value, and 0.65 to 1.1 for eight in ten. About a quarter of those were measured as diffusivities, which we multiplied by our own heat capacities. For 19 oxide and nitride films the median was 0.8 too, but that range was 0.5 to 1.6, and it predicted the changes between one laboratory's films no better than assuming none. In–Zn and In–Ga–Zn oxides read 0.45 to 0.75, and no oxide of Hf or Zr could be checked. Other temperatures are nearly unchecked, and the cold values can be much lower still, as Si₃N₄'s was at 100 K.", "at_300_k_w_per_m_k": 0.905, "along_x_y_and_z_at_300_k_w_per_m_k": [0.802, 0.932, 0.98], "by_temperature_w_per_m_k": {"100 K": 0.458, "150 K": 0.634, "200 K": 0.755, "250 K": 0.841, "300 K": 0.905, "400 K": 0.992, "500 K": 1.05, "600 K": 1.08}}, "dielectric_response": {"method": "Perturbation theory in r²SCAN+rVV10 by our DFT code, on a shifted 2×2×2 mesh, with the ions' part from the harmonic modes at Γ. One soft mode can dominate that part in a cell.", "known_error": "These weren't themselves checked against measurements. In 356 oxide cells both constants were a median 2% above those of a method in VASP, whose static constant erred by about 25% against measured oxides. That one was 1.6 to 1.8 times too high for five of nine films with much La or Zr, and only 0.4 to 0.6 of the four highest measured constants, those of Nb₂O₅, SrTa₂O₆, LaLuO₃ and a bismuth borate.", "electronic_dielectric_constant": 2.26, "static_dielectric_constant": 4.52, "mean_born_charges_e": {"Mg": 2.05, "O": -1.59, "P": 3.39, "Si": 3.23}}, "run_times": ["r²SCAN+rVV10 relaxation, perturbation theory with a field and Allen–Feldman sums in our DFT code (103 atoms): 523 s on 16 vCPUs (AMD EPYC)."]}